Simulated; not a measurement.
{"formula": "Ba2ZnPN", "space_group": "P2_1/m", "property": "relaxed structure and formation energy", "method": {"name": "r²SCAN+rVV10", "program": "dft", "known_error": "On compounds with a large volume per atom in our tests, it missed measured formation enthalpies by 0.06 eV per atom and volumes by 1.7% on average. Its competing phases and elements may have used any of our builds. Put on one zero, their energies agreed within 0.13 meV per atom in nine of ten, but about one magnetic run in fifty ended in another state."}, "notes": ["A learned potential took the relaxation's first steps, and DFT finished it. No distortion of lower symmetry was looked for, except any that an order of spins or orbitals brings, so the crystal may be unstable against one.", "The hull is built from a list of measured and predicted phases of these elements, in the same method. Most of those were relaxed by a learned potential and then loosely by DFT, which in a few left the potential's cell as it was.", "A label such as Ba1 counts that element's sites, in the structure's order.", "The formation energy is relative to bcc Ba, hcp Zn, black P (measured enthalpies usually start from red P or else from white P, which lies higher) and N₂ molecules.", "Our list of phases has no other structure of this formula, so none was compared."], "caution": "Some of these results are doubtful; see the notes after them.", "values": {"formation_energy_eV_per_atom": -0.938, "energy_above_hull_meV_per_atom": 30, "cohesive_energy_eV_per_atom": 3.83, "band_gap_eV": 0.92, "gap_is_direct": false, "least_direct_gap_eV": 0.97, "density_g_per_cm3": 5.18, "volume_Å3_per_atom": 24.67, "magnetic_order": "none", "dimensions_of_bonding": 3, "is_polar": false, "nearest_neighbours_Å": {"Zn–N": 1.92, "Zn–P": 2.4, "Ba–N": 2.63}, "neighbours": {"Ba1": "2 N at 2.77 Å (95° apart), 3 Zn (2 at 3.31 and 1 at 3.46 Å) and 4 P (2 at 3.41, 1 at 3.54 and 1 at 3.62 Å)", "Ba2": "3 N (1 at 2.63 and 2 at 2.85 Å), 3 Zn (2 at 3.37 and 1 at 3.44 Å) and 2 P at 3.49 Å [1 more P at 3.63 Å]", "Zn": "1 N at 1.92 Å and 2 P at 2.40 Å [ZnNP₂ trigonal plane]", "P": "2 Zn at 2.40 Å (116° apart) and 7 Ba at 3.41 to 3.63 Å", "N": "1 Zn at 1.92 Å and 5 Ba (1 at 2.63, 2 at 2.77 and 2 at 2.85 Å)"}, "shortest_distances_of_other_pairs_Å": {"Ba–Ba": 3.83}, "lowest_mixture_of_other_formulas": [{"formula": "Ba2PN3", "space_group": "P-1", "share_of_atoms": 0.36, "formation_energy_eV_per_atom": -1.19, "structure_is_by_analogy": true}, {"formula": "Ba3P2", "space_group": "I-42d", "share_of_atoms": 0.3, "formation_energy_eV_per_atom": -1.259, "structure_is_from": "the Materials Project"}, {"formula": "BaZn5", "space_group": "Cmcm", "share_of_atoms": 0.24, "formation_energy_eV_per_atom": -0.259, "structure_is_from": "the Materials Project"}, {"formula": "Ba3PN", "space_group": "P2_1/c", "share_of_atoms": 0.1, "formation_energy_eV_per_atom": -0.992, "structure_is_from": "our own calculations"}], "energy_above_that_mixture_meV_per_atom": 30}, "structure": {"cell": {"a": 7.034, "b": 4.08, "c": 9.05, "beta": 108.22}, "sites": [["Ba", "2e", 0.1811, 0.25, 0.3814], ["Ba", "2e", 0.2114, 0.25, 0.9633], ["Zn", "2e", 0.5343, 0.25, 0.7462], ["P", "2e", 0.655, 0.25, 0.3018], ["N", "2e", 0.822, 0.25, 0.827]], "relaxed_in": "r²SCAN+rVV10", "before_relaxation": {"source": "a calculated one from the Alexandria database", "space_group": "P2_1/m", "cell": {"a": 7.128, "b": 4.138, "c": 9.209, "beta": 108.39}, "sites": [["Ba", "2e", 0.1847, 0.25, 0.3823], ["Ba", "2e", 0.2114, 0.25, 0.9638], ["Zn", "2e", 0.5327, 0.25, 0.7472], ["P", "2e", 0.6583, 0.25, 0.3016], ["N", "2e", 0.8214, 0.25, 0.827]]}}, "notes_on_the_results": {"notes": ["Through its 4 P and 2 N, Ba1 shares edges with 10 Ba and 3 Zn, and corners with 8 Ba (Ba–N/P–Ba 127 to 175°) and 4 Zn. Through its 2 P and 3 N, Ba2 shares edges with 8 Ba and 1 Zn, and corners with 6 Ba (Ba–N/P–Ba 127 to 175°) and 5 Zn. Through its 2 P and 1 N, Zn shares edges with 4 Ba, and corners with 9 Ba and 2 Zn (Zn–P–Zn 116°).", "No moments survive from a start with parallel spins.", "The band gap is indirect, from the zone-boundary point k = (0.5, 0, 0) to a point near k = (0.35, 0.47, −0.32). The least direct gap lies at Γ. Here k is in the reciprocal axes of the conventional cell.", "At its size, the gap in r²SCAN+rVV10 is typically 20 to 40% too narrow, by our tests, and can be under half the real one."]}, "run_times": {"relaxation_and_ground_state": ["The learned potential PET-MAD, first guess at the structure, which DFT may not use (10 atoms): 18 s on 4 vCPUs (AMD EPYC).", "r²SCAN+rVV10 single point, 2 runs (10 atoms): 15 s (36 k-points, spin-polarised) and 19 s (144 k-points) on 4 vCPUs (AMD EPYC).", "r²SCAN+rVV10 single point (10 atoms, 192 k-points): 10 s on 16 vCPUs (AMD EPYC).", "r²SCAN+rVV10 relaxation (10 atoms, 72 k-points, 5 steps): 8 s on 16 vCPUs (AMD EPYC).", "r²SCAN+rVV10 single point with band energies, 2 runs (10 atoms, 96 k-points): 7 s (bands at 31 k-points) and 10 s (bands at 155 k-points) on 16 vCPUs (AMD EPYC).", "r²SCAN+rVV10 single point with band energies, 2 runs (10 atoms, 96 k-points, bands at 15 k-points): 15 to 16 s each on 4 vCPUs (AMD EPYC).", "Together these used 15 vCPU-minutes."]}}